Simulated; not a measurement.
{"formula": "Rb2GeF6", "space_group": "P-3m1", "property": "relaxed structure and formation energy", "method": {"name": "r²SCAN", "program": "dft", "known_error": "On oxides and halides in our tests, it missed measured formation enthalpies by 0.07 eV per atom and volumes by 1% on average. Its competing phases and elements may have used one too. Put on one zero, their energies agreed within 0.13 meV per atom in nine of ten, but about one magnetic run in fifty ended in another state."}, "notes": ["A learned potential took the relaxation's first steps, and DFT finished it. No distortion of lower symmetry was looked for, except any that an order of spins or orbitals brings, so the crystal may be unstable against one.", "The hull is built from a list of measured and predicted phases of these elements, in the same method. Most of those were relaxed by a learned potential and then loosely by DFT, which in a few left the potential's cell as it was.", "The formation energy is relative to bcc Rb, diamond Ge and F₂ molecules.", "The gap of a halide in r²SCAN is typically 25 to 35% too narrow, by our tests."], "values": {"formation_energy_eV_per_atom": -3.003, "energy_above_hull_meV_per_atom": 0, "cohesive_energy_eV_per_atom": 4.19, "band_gap_eV": 7.25, "gap_is_direct": false, "least_direct_gap_eV": 7.26, "density_g_per_cm3": 4.23, "volume_Å3_per_atom": 15.6, "magnetic_order": "none", "dimensions_of_bonding": 3, "is_polar": false, "nearest_neighbours_Å": {"Ge–F": 1.81, "Rb–F": 2.95}, "neighbours": {"Rb": "12 F (6 at 2.95, 3 at 2.98 and 3 at 3.09 Å) [RbF₁₂ anticuboctahedron]", "Ge": "6 F at 1.81 Å [GeF₆ octahedron]", "F": "1 Ge at 1.81 Å and 4 Rb (2 at 2.95, 1 at 2.98 and 1 at 3.09 Å)"}, "shortest_distances_of_other_pairs_Å": {"Rb–Ge": 3.66, "Rb–Rb": 3.86}, "lowest_mixture_of_other_formulas": [{"formula": "Rb3GeF7", "space_group": "P4/mbm", "share_of_atoms": 0.611, "formation_energy_eV_per_atom": -2.981, "structure_is_from": "the Materials Project"}, {"formula": "RbGeF5", "space_group": "Pmc2_1", "share_of_atoms": 0.389, "formation_energy_eV_per_atom": -2.874, "structure_is_by_analogy": true}], "energy_above_that_mixture_meV_per_atom": -64}, "measured": ["Measured at an unlisted temperature: a = 5.820 Å and c = 4.790 Å (Vincent and Hoard, Journal of the American Chemical Society 64, 1233, 1942; COD 4124692). Cells that old were often given in kX units, and so may be 0.2% too short. The relaxed volume is 0.1% smaller. In the measured cell, the relaxed fractional coordinates put every atom within 0.05 Å of its measured place.", "Measured: volume 15.61 Å³/atom (diffraction)."], "structure": {"cell": {"a": 5.828, "c": 4.771}, "sites": [["Rb", "2d", "1/3", "2/3", 0.3018], ["Ge", "1a", 0, 0, 0], ["F", "6i", 0.1481, 0.8519, 0.7868]], "relaxed_in": "r²SCAN", "before_relaxation": {"source": "a measured one from the Crystallography Open Database", "space_group": "P-3m1", "cell": {"a": 5.82, "c": 4.79}, "sites": [["Rb", "2d", "1/3", "2/3", 0.305], ["Ge", "1a", 0, 0, 0], ["F", "6i", 0.144, 0.856, 0.787]]}}, "notes_on_the_results": {"notes": ["Another structure of this formula, a measured one (COD 1534285) in space group P6_3mc, lies 1 meV per atom above the crystal, which counts as a tie, and its volume is about 4% larger.", "The relaxed crystal is itself among the listed phases, one from the Materials Project, and the Materials Project or the COD lists a sample in its space group.", "No moments survive from a start with parallel spins.", "The band gap is indirect, from a point near k = (0.03, 0.03, 0.26) to Γ. The least direct gap lies at Γ. Here k is in the reciprocal axes of the conventional cell."]}, "run_times": {"relaxation_and_ground_state": ["r²SCAN single point, 2 runs (9 atoms): 7 s (80 k-points, spin-polarised) and 7 s (384 k-points) on 4 vCPUs (Intel Xeon).", "r²SCAN relaxation (9 atoms, 80 k-points, 5 steps): 3 s on one H100 GPU.", "r²SCAN single point with band energies (9 atoms, 80 k-points, bands at 69 k-points): 4 s on 16 vCPUs (Intel Xeon).", "r²SCAN single point with band energies (9 atoms, 80 k-points, bands at 21 k-points): 3 s on 4 vCPUs (AMD EPYC 9R45).", "Together these used 2.2 vCPU-minutes and 3 s of an H100."]}}